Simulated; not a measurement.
{"formula": "KGdFeO3", "space_group": "Cmcm", "property": "electric field gradients and quadrupole couplings", "method": {"name": "r²SCAN+U (U = 2.5 eV on Fe)", "program": "dft", "known_error": "In our tests on 74 crystals, none a known magnet or with a U, 83 quadrupole couplings lay typically 10% from the measured ones, but small ones can be far off, and in four salts with nearly degenerate d orbitals Fe's Mössbauer splittings were mostly 1.6 to 3 times too large."}, "notes": ["The gradients are for atoms at rest. Vzz is the tensor's principal value of largest size. A coupling is the size of eQVzz/h, for the isotope's tabulated quadrupole moment Q (Stone, IAEA, INDC(NDS)-0833, 2021). A site's number counts its element's sites in the structure's order.", "Spin–orbit coupling is left out, which can move the gradients at and beside Gd. In our tests it moved some heavy elements' by next to nothing, and Bi's in Bi₂Se₃ by over half.", "The gradient at Gd is less sure than the known error says: in our tests on three metals, Gd's was 0.4 to 1.6 times the measured one.", "The gradients are those of the magnetic state, whose order, uneven filling of the orbitals or slight distortion can give a site a gradient or an asymmetry that the structure's symmetry forbids. Where it makes a site's atoms differ, the largest is given. An NQR line leaves out the hyperfine field of that order, which would split it.", "The remaining notes are on the crystal's structure and ground state.", "In our tests on oxides, the gap in r²SCAN with a U missed measured ones by 0.5 eV on average, and was about as often too wide as too narrow.", "r²SCAN+U can choose the wrong magnetic order, or give one to a crystal that really has none."], "caution": "The crystal's structure or ground state is in some doubt; see the notes after the results.", "structure": {"cell": {"a": 3.612, "b": 12.443, "c": 9.215}, "sites": [["K", "4c", 0, 0.3032, 0.25], ["Gd", "4a", 0, 0, 0], ["Fe", "4c", 0, 0.5798, 0.25], ["O", "4c", 0, 0.9798, 0.25], ["O", "8f", 0, 0.3881, 0.5496]], "relaxed_in": "r²SCAN+U (U = 2.5 eV on Fe)", "starting_structure": "a calculated one from the Open Quantum Materials Database"}, "values": {"sites": {"K": {"Vzz_1e21_V_per_m2": 1.94, "asymmetry": 0.51, "Vzz_axis": "along a", "isotope": "39K", "quadrupole_coupling_size_MHz": 2.83, "highest_NQR_line_MHz": 1.48}, "Gd": {"Vzz_1e21_V_per_m2": 22.2, "asymmetry": 0.23, "isotope": "155Gd", "quadrupole_coupling_size_MHz": 680, "highest_NQR_line_MHz": 343}, "Fe": {"Vzz_1e21_V_per_m2": -5.49, "asymmetry": 0.52}, "O1": {"Vzz_1e21_V_per_m2": -3.7, "asymmetry": 0.36, "isotope": "17O", "quadrupole_coupling_size_MHz": 2.29, "highest_NQR_line_MHz": 0.67}, "O2": {"Vzz_1e21_V_per_m2": 3.14, "asymmetry": 0.03, "isotope": "17O", "quadrupole_coupling_size_MHz": 1.94, "highest_NQR_line_MHz": 0.582}}}, "ground_state": {"method": "r²SCAN+U", "program": "dft", "energy_above_hull_meV_per_atom": 166, "magnetic_order": "ferrimagnetic", "kind_of_order_is_decided_in_this_method": false}, "notes_on_the_results": {"notes": ["The remaining notes are on the crystal's structure and ground state.", "The lowest calculated mixture of competing phases rests on the fitted energy of Fe, with which that metal's compounds are usually off by 0.1 eV for each of its atoms, and seldom by over 0.3. Alloys and other metal-rich compounds of Fe are left out in r²SCAN+U, and one of them might lower the mixture.", "The magnetic order is undecided, since the lowest states are too close to rank with confidence.", "The gap depends on the order: in r²SCAN+U and on the same k-points, another state, with opposed spins and no net moment, has a gap that is 0.22 eV wider.", "The electrons with a U may settle in several states, and this is the lowest that a search found in this cell."]}, "run_times": {"this_property": ["r²SCAN+U single point with electric field gradients (12 atoms, 192 k-points, spin-polarised): 1.9 min on 4 vCPUs (Intel Xeon)."]}}